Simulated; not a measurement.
{"material": "amorphous SiO₂/largely crystalline HfO₂ with an oxide layer of 75% Tc and 25% B", "family": "dipole layers between amorphous silica and largely crystalline hafnia", "design": {"dopant": "B", "codopant": "Tc", "share": 75}, "added_cations_1e14_per_cm2": {"B": 1.81, "Tc": 5.44}, "method": "Learned potentials made this structure. NEP89 quenched the two films, and PET-MAD relaxed them, and then, with every mass set to 25 u, melted the middle of the stack at 5000 K, held it at 3200 K for 4.5 ps, cooled it to 1400 K in 9 ps and then to 100 K, and relaxed it. r²SCAN at 500 eV (PAW, Γ point, dipole correction) then relaxed it for up to 12 steps, towards 0.12 eV/Å. Atoms tagged 0 stayed where the potentials put them, and those tagged 2 moved as one body. The undoped stacks' and crystalline oxides' values were calculated beforehand in the DFT code, with the same PAW files. A threshold shift is the vacuum step of a blank, which is the same stack with a layer of HfO₂, less this stack's. In trials with Tc alone, no chain of bonds joined the silica to the hafnia in 8 of 11 cells. The shift of such a cell is that of two separate faces with the oxide between them, and not of a bonded gate stack.", "check_against_measurements": "This method missed its check: for six elements, differences between mean shifts were 0.32 V off, where 0.25 was allowed and predicting no change gives 0.44. That supports a large change's direction, and not its size. The other quantities are unchecked. No measured shift was compared for B. No measured shift was compared for Tc.", "limits": "There is no silicon channel, gate metal or fixed charge, and the layer was put at the interface by hand. The potentials have no explicit long-range electrostatics. PET-MAD's energies favour large dipoles more than r²SCAN's do, so it probably exaggerates differences between layers. The slab's free faces can set its gap. The melt's height is fixed by an assumed volume for each oxide, which the added thickness mostly repeats.", "note": "This is one small glass. Its step scatters from glass to glass by 0.6 to 1.2 V, depending on the layer, so only the mean of many is a prediction. A state's shares are as the DFT code divides it among the atoms, and another division would give other shares.", "zero_of_the_shifts": "The blank only adds HfO₂ to HfO₂, which should shift nothing, yet its vacuum step lies 0.26 ± 0.05 V from that of the stack with no layer, for an unknown cause. So the zero of these shifts is unsure by about that much, and those from the blank were mostly more negative than the measured ones.", "r2SCAN": {"vacuum_step_hafnia_less_silica_eV": -2.236, "slab_gap_eV": 0.529, "highest_filled_state_shares": {"O": 0.95, "Si": 0.05, "Hf": 0.0, "Tc": 0.0, "B": 0.0}, "lowest_empty_state_shares": {"O": 0.49, "Si": 0.01, "Hf": 0.01, "Tc": 0.49, "B": 0.0}, "threshold_shift_V": 0.897, "largest_force_left_eV_per_angstrom": 0.909, "dopants": {"B": {"effective_coordination_number": 2.98, "oxygen_bond_angstrom": 1.372, "share_of_its_oxygens_on_Si": 0.17, "share_of_its_oxygens_on_Hf": 0.83}, "Tc": {"effective_coordination_number": 3.91, "oxygen_bond_angstrom": 1.717, "share_of_its_oxygens_on_Si": 0.16, "share_of_its_oxygens_on_Hf": 0.44}}, "Si_O_Si_bridges": 45, "oxygens_on_one_Si": 7, "O_O_bonds": 0}, "structure_from_the_learned_potentials": {"cell_angstrom": [10.5, 10.5, 32.0], "elements": "O Si O O O O Si O O O Si O O O Si O O Si O Si O Si O O O Si O Si Si O Si Si O O O O Si O O O O O Si O O O O O Si Si Si Si O O O O O O O O Si O O Si Si Si O O Si O Si O Hf O O O Hf Hf Hf O O O Hf Hf O O O Hf Hf O O Hf O O O O Hf O O Hf Hf Hf O O O O O O Hf O Hf O O O O O Hf O Hf Hf O Hf O Hf O O O O O O Hf O Hf O O O O O Hf Hf O O O O Tc O O O O O Tc O O O Tc O B O O O O O O O O O O O O Tc Tc Tc O O B O", "tags": "10101111011001011011101010001011110111000010000100101010010000010110110022222221112212211212111112211222112221112121212121212121221122121211121111111111111111111111111111111111", "positions_angstrom": [[5.815, 5.298, 18.08], [9.276, 6.598, 9.062], [1.257, 10.078, 10.331], [2.996, 5.014, 5.345], [8.002, 9.993, 12.888], [6.952, 7.687, 12.226], [8.335, 3.82, 12.32], [0.029, 10.332, 12.657], [1.563, 6.036, 7.076], [8.558, 6.35, 10.476], [0.067, 0.36, 11.109], [9.256, 2.443, 7.63], [2.486, 1.594, 9.07], [9.558, 7.885, 12.324], [8.118, 1.306, 7.519], [6.376, 0.226, 10.856], [2.012, 6.016, 12.998], [5.619, 5.34, 8.616], [3.54, 0.516, 11.375], [2.691, 0.278, 10.026], [9.716, 4.032, 11.318], [3.418, 9.474, 7.599], [4.162, 4.626, 12.421], [8.483, 7.932, 8.544], [0.72, 8.152, 18.322], [4.455, 5.193, 6.048], [5.246, 6.572, 5.686], [1.819, 4.564, 6.412], [5.361, 4.005, 11.494], [4.248, 5.209, 7.706], [5.108, 0.735, 11.718], [0.497, 3.41, 10.576], [6.793, 4.37, 12.034], [8.386, 3.052, 13.833], [0.328, 7.123, 9.009], [3.811, 7.964, 11.851], [9.432, 9.264, 13.133], [1.855, 4.069, 11.216], [0.644, 3.569, 8.917], [4.739, 2.2, 7.762], [10.146, 8.079, 6.634], [4.772, 8.794, 7.023], [8.374, 6.775, 12.037], [6.522, 4.073, 8.097], [7.016, 1.912, 6.485], [3.622, 9.763, 9.202], [6.17, 6.789, 8.144], [8.006, 2.311, 11.43], [5.922, 2.996, 7.006], [5.887, 7.631, 6.771], [7.739, 1.063, 10.484], [8.675, 8.676, 7.118], [6.374, 9.872, 16.722], [8.685, 10.321, 7.167], [0.564, 1.877, 11.064], [0.257, 4.085, 6.309], [2.465, 3.141, 6.934], [4.154, 7.27, 14.492], [2.119, 8.528, 7.452], [7.323, 1.287, 8.933], [10.026, 3.853, 7.763], [3.101, 0.407, 6.866], [5.366, 3.873, 5.746], [6.648, 9.104, 13.008], [0.922, 7.451, 7.515], [7.832, 2.533, 15.248], [8.63, 5.477, 12.941], [9.201, 5.213, 8.163], [2.572, 4.556, 12.544], [5.207, 4.901, 10.121], [3.167, 1.871, 7.614], [7.318, 8.254, 6.28], [9.749, 2.54, 25.125], [8.394, 9.543, 26.586], [3.143, 6.039, 26.596], [8.394, 6.039, 26.587], [9.762, 6.038, 25.119], [7.092, 4.287, 26.225], [9.762, 9.54, 25.117], [0.496, 6.012, 23.131], [5.155, 2.382, 11.657], [7.25, 9.325, 22.274], [1.847, 7.789, 26.226], [7.099, 7.79, 26.217], [2.229, 7.62, 21.221], [8.335, 0.803, 24.635], [5.944, 2.541, 26.654], [6.135, 0.568, 22.48], [0.704, 7.876, 22.43], [3.086, 4.282, 24.644], [9.759, 2.312, 22.957], [1.839, 0.791, 26.233], [7.97, 1.184, 21.83], [4.77, 9.548, 23.003], [7.413, 6.272, 22.545], [5.806, 5.355, 20.624], [6.284, 10.306, 18.874], [0.692, 2.54, 26.655], [5.614, 4.287, 24.841], [9.082, 1.19, 17.988], [1.835, 4.512, 22.847], [4.51, 6.04, 25.123], [0.366, 4.287, 24.842], [5.954, 6.045, 26.645], [2.992, 9.56, 19.215], [7.868, 3.488, 22.018], [3.098, 7.792, 24.641], [5.613, 0.794, 24.841], [4.497, 2.541, 25.132], [5.131, 2.454, 22.629], [1.028, 0.771, 22.551], [3.206, 4.419, 21.483], [5.955, 9.538, 26.647], [5.008, 7.856, 21.011], [5.624, 7.791, 24.829], [7.973, 7.361, 16.721], [7.092, 0.792, 26.224], [10.005, 9.645, 23.058], [4.509, 9.541, 25.125], [9.013, 9.766, 21.244], [3.135, 2.542, 26.614], [3.388, 9.207, 21.345], [8.336, 4.28, 24.637], [6.366, 4.669, 22.495], [0.702, 6.043, 26.649], [1.972, 9.49, 22.825], [3.143, 9.542, 26.597], [7.072, 1.647, 18.317], [0.366, 0.794, 24.842], [3.084, 0.803, 24.646], [3.71, 2.541, 21.044], [0.817, 5.081, 18.492], [1.841, 4.287, 26.232], [8.386, 2.541, 26.604], [1.34, 2.819, 16.482], [0.376, 7.79, 24.832], [1.987, 2.787, 19.522], [8.349, 7.792, 24.632], [6.072, 7.706, 22.674], [5.602, 3.079, 17.594], [4.869, 6.016, 23.12], [0.702, 9.537, 26.648], [6.042, 8.012, 18.75], [1.877, 2.587, 22.777], [7.948, 8.807, 15.931], [9.668, 2.877, 19.044], [5.356, 10.119, 12.952], [5.073, 1.287, 16.735], [2.827, 0.748, 21.303], [9.046, 2.099, 16.271], [0.596, 3.788, 19.527], [6.926, 1.098, 15.145], [8.13, 10.094, 19.359], [6.868, 3.519, 16.096], [3.023, 7.547, 13.275], [9.356, 8.818, 14.726], [8.58, 2.365, 22.268], [9.115, 0.147, 10.425], [9.854, 8.034, 21.012], [3.676, 6.515, 19.053], [0.016, 0.529, 20.888], [4.744, 2.809, 19.381], [6.703, 8.604, 14.595], [0.383, 4.381, 21.116], [5.418, 0.265, 20.619], [0.568, 0.434, 18.143], [2.272, 3.591, 13.888], [3.901, 3.839, 16.437], [8.881, 9.956, 16.901], [2.33, 3.906, 15.687], [5.321, 6.472, 19.296], [1.642, 9.52, 18.068], [1.992, 8.781, 13.741], [2.291, 9.426, 16.527], [6.085, 0.623, 16.11], [1.704, 5.434, 15.898]]}, "structure_after_r2SCAN": {"cell_angstrom": [10.5, 10.5, 32.0], "elements": "O Si O O O O Si O O O Si O O O Si O O Si O Si O Si O O O Si O Si Si O Si Si O O O O Si O O O O O Si O O O O O Si Si Si Si O O O O O O O O Si O O Si Si Si O O Si O Si O Hf O O O Hf Hf Hf O O O Hf Hf O O O Hf Hf O O Hf O O O O Hf O O Hf Hf Hf O O O O O O Hf O Hf O O O O O Hf O Hf Hf O Hf O Hf O O O O O O Hf O Hf O O O O O Hf Hf O O O O Tc O O O O O Tc O O O Tc O B O O O O O O O O O O O O Tc Tc Tc O O B O", "tags": "10101111011001011011101010001011110111000010000100101010010000010110110022222221112212211212111112211222112221112121212121212121221122121211121111111111111111111111111111111111", "positions_angstrom": [[5.659, 5.985, 17.376], [9.276, 6.598, 9.062], [1.35, 10.198, 10.48], [2.996, 5.014, 5.345], [8.105, 10.181, 13.054], [7.053, 7.887, 12.338], [8.456, 4.071, 12.247], [0.138, 10.555, 12.757], [1.563, 6.036, 7.076], [8.587, 6.502, 10.519], [0.188, 0.564, 11.201], [9.256, 2.443, 7.63], [2.486, 1.594, 9.07], [9.639, 8.098, 12.403], [8.118, 1.306, 7.519], [6.547, 0.402, 11.02], [2.192, 6.412, 12.631], [5.619, 5.34, 8.616], [3.713, 0.618, 11.338], [2.783, 0.325, 10.053], [9.862, 4.264, 11.301], [3.418, 9.474, 7.599], [4.225, 4.773, 12.443], [8.483, 7.932, 8.544], [1.46, 9.223, 17.102], [4.455, 5.193, 6.048], [5.246, 6.572, 5.686], [1.819, 4.564, 6.412], [5.451, 4.123, 11.56], [4.248, 5.209, 7.706], [5.232, 0.874, 11.818], [0.592, 3.558, 10.562], [6.87, 4.564, 12.079], [8.614, 3.268, 13.702], [0.328, 7.123, 9.009], [4.051, 8.23, 11.502], [9.555, 9.479, 13.204], [1.989, 4.292, 11.017], [0.644, 3.569, 8.917], [4.739, 2.2, 7.762], [10.146, 8.079, 6.634], [4.772, 8.794, 7.023], [8.463, 6.986, 12.066], [6.522, 4.073, 8.097], [7.016, 1.912, 6.485], [3.622, 9.763, 9.202], [6.17, 6.789, 8.144], [8.081, 2.616, 11.244], [5.922, 2.996, 7.006], [5.887, 7.631, 6.771], [7.837, 1.254, 10.476], [8.675, 8.676, 7.118], [6.554, 10.439, 16.528], [8.685, 10.321, 7.167], [0.705, 2.075, 11.184], [0.257, 4.085, 6.309], [2.465, 3.141, 6.934], [4.502, 7.465, 14.086], [2.119, 8.528, 7.452], [7.323, 1.287, 8.933], [10.026, 3.853, 7.763], [3.101, 0.407, 6.866], [5.366, 3.873, 5.746], [6.76, 9.268, 13.16], [0.922, 7.451, 7.515], [7.898, 2.998, 15.108], [8.74, 5.684, 12.936], [9.201, 5.213, 8.163], [2.634, 4.867, 12.341], [5.247, 4.922, 10.134], [3.167, 1.871, 7.614], [7.318, 8.254, 6.28], [9.472, 3.872, 24.497], [8.117, 10.876, 25.957], [2.866, 7.372, 25.967], [8.117, 7.372, 25.958], [9.485, 7.371, 24.49], [6.816, 5.619, 25.596], [9.485, 10.873, 24.488], [0.428, 7.36, 22.537], [5.256, 2.512, 11.828], [6.916, 10.623, 22.007], [1.57, 9.122, 25.597], [6.822, 9.122, 25.588], [2.06, 9.106, 20.505], [8.058, 2.136, 24.007], [5.667, 3.874, 26.025], [5.853, 1.929, 21.989], [0.614, 9.219, 21.837], [2.809, 5.614, 24.016], [9.486, 3.562, 22.234], [1.562, 2.124, 25.604], [7.654, 2.401, 21.205], [4.416, 10.877, 22.396], [7.098, 7.658, 21.906], [5.614, 6.44, 20.095], [5.72, 11.08, 18.546], [0.415, 3.872, 26.026], [5.338, 5.62, 24.212], [8.899, 1.895, 18.141], [1.555, 5.75, 22.199], [4.233, 7.372, 24.494], [0.089, 5.62, 24.214], [5.677, 7.377, 26.017], [3.45, 10.818, 18.385], [7.534, 4.708, 21.441], [2.821, 9.124, 24.012], [5.336, 2.126, 24.212], [4.22, 3.874, 24.503], [4.746, 3.74, 22.152], [0.607, 2.099, 21.661], [2.955, 5.695, 20.901], [5.678, 10.871, 26.018], [4.909, 9.506, 20.191], [5.348, 9.124, 24.2], [8.258, 7.975, 16.988], [6.815, 2.125, 25.596], [9.808, 10.993, 22.422], [4.232, 10.874, 24.496], [8.569, 10.753, 20.846], [2.858, 3.875, 25.985], [3.171, 10.716, 20.654], [8.059, 5.613, 24.008], [6.203, 5.989, 22.086], [0.425, 7.376, 26.021], [1.722, 10.981, 22.131], [2.866, 10.875, 25.968], [6.919, 2.495, 18.222], [0.089, 2.126, 24.213], [2.808, 2.136, 24.018], [3.407, 3.804, 20.47], [0.091, 6.347, 17.76], [1.564, 5.619, 25.603], [8.109, 3.874, 25.976], [1.013, 3.802, 16.318], [0.099, 9.123, 24.204], [1.774, 4.384, 18.836], [8.072, 9.124, 24.003], [5.639, 9.026, 21.974], [5.62, 3.764, 17.239], [4.568, 7.338, 22.459], [0.425, 10.87, 26.02], [5.909, 8.621, 18.122], [1.589, 3.795, 22.082], [8.19, 9.299, 16.029], [9.447, 3.92, 18.639], [5.453, 10.254, 13.072], [5.161, 1.71, 16.696], [2.281, 2.083, 20.308], [8.95, 2.561, 16.274], [0.219, 5.104, 18.877], [6.871, 1.672, 14.914], [7.629, 10.807, 19.054], [6.913, 4.111, 15.765], [3.318, 7.849, 12.953], [9.584, 9.132, 14.848], [8.266, 3.58, 21.608], [9.235, 0.371, 10.511], [9.62, 9.151, 20.588], [3.48, 7.318, 18.449], [-0.628, 1.663, 20.003], [4.525, 4.024, 18.9], [6.956, 8.773, 14.76], [0.102, 5.737, 20.478], [5.006, 1.639, 20.194], [0.738, 1.309, 17.699], [2.046, 4.041, 13.683], [3.814, 4.044, 16.022], [8.997, 10.502, 16.971], [2.247, 4.503, 15.426], [5.135, 7.151, 18.556], [2.034, 10.781, 17.226], [2.397, 9.129, 13.51], [2.586, 11.248, 15.714], [6.174, 1.133, 15.924], [2.108, 6.169, 15.555]]}, "run_times": ["melt and quench of 2 cells with the learned potential PET-MAD, 64 runs (176 atoms): 3,810 to 7,221 s each on 4 vCPUs (AMD EPYC).", "r²SCAN relaxation, 127 runs (176 atoms): 197 to 989 s each on 16 vCPUs (AMD EPYC, Intel Xeon).", "HSE06 single point, 3 runs (176 atoms): 1,290 to 1,454 s each on 16 vCPUs (AMD EPYC, Intel Xeon)."]}